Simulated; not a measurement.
{"formula": "LaY2Te3", "space_group": "P-3m1", "property": "relaxed structure and formation energy", "method": {"name": "r²SCAN+rVV10", "program": "dft"}, "notes": ["A learned potential took the relaxation's first steps, and DFT finished it. No distortion of lower symmetry was looked for, except any that an order of spins or orbitals brings, so the crystal may be unstable against one.", "The values with spin–orbit coupling rest on a further run, with no atom moved. All the others leave it out.", "The hull is built from a list of measured and predicted phases of these elements, in the same method. Most of those were relaxed by a learned potential and then loosely by DFT, which in a few left the potential's cell as it was.", "In our tests the cohesive energies of 22 transition metals missed by 0.4 eV per atom on average, and a compound carries its elements' errors in proportion.", "The states at the Fermi level are averaged over about 0.1 eV.", "A label such as Te1 counts that element's sites, in the structure's order.", "The formation energy is relative to double hcp La, hcp Y (ferromagnetic in r²SCAN+rVV10, unlike the real metal; the moments lower that metal by about 40 meV per Y atom) and trigonal Te.", "Our list of phases has no other structure of this formula, so none was compared."], "structure": {"cell": {"a": 4.395, "c": 10.924}, "sites": [["La", "1a", 0, 0, 0], ["Y", "2d", "1/3", "2/3", 0.3375], ["Te", "1b", 0, 0, 0.5], ["Te", "2d", "1/3", "2/3", 0.8183]], "relaxed_in": "r²SCAN+rVV10", "before_relaxation": {"source": "a calculated one from the Open Quantum Materials Database", "space_group": "P-3m1", "cell": {"a": 4.405, "c": 11.005}, "sites": [["La", "1a", 0, 0, 0], ["Y", "2d", "1/3", "2/3", 0.3388], ["Te", "1b", 0, 0, 0.5], ["Te", "2d", "1/3", "2/3", 0.8183]]}}, "values": {"formation_energy_eV_per_atom": -1.648, "energy_above_hull_meV_per_atom": 18, "cohesive_energy_eV_per_atom": 5.05, "band_gap_eV": 0.0, "states_at_fermi_level_per_eV_per_atom": 0.58, "unenhanced_sommerfeld_coefficient_mJ_per_K2_per_mol_of_atoms": 1.38, "density_g_per_cm3": 6.36, "volume_Å3_per_atom": 30.45, "magnetic_order": "none", "formation_energy_with_spin_orbit_eV_per_atom": -1.639, "band_gap_with_spin_orbit_eV": 0.0, "states_at_fermi_level_with_spin_orbit_per_eV_per_atom": 0.58, "dimensions_of_bonding": 3, "is_polar": false, "nearest_neighbours_Å": {"Y–Te": 3.06, "La–Te": 3.22}, "neighbours": {"La": "6 Te at 3.22 Å [LaTe₆ octahedron, angles 86 to 94°]", "Y": "6 Te (3 at 3.06 and 3 at 3.10 Å) [YTe₆ octahedron]", "Te1": "6 Y at 3.10 Å", "Te2": "3 Y at 3.06 Å and 3 La at 3.22 Å"}, "lowest_mixture_of_other_formulas": [{"formula": "YTe", "space_group": "P6_3/mmc", "share_of_atoms": 0.667, "formation_energy_eV_per_atom": -1.578, "structure_is_by_analogy": true}, {"formula": "LaTe", "space_group": "Fm-3m", "share_of_atoms": 0.333, "formation_energy_eV_per_atom": -1.842, "structure_is_from": "the Materials Project"}], "energy_above_that_mixture_meV_per_atom": 18}, "notes_on_the_results": {"notes": ["Through its 6 Te, La shares edges with 6 La and 6 Y, and corners with 6 Y. Through its 6 Te, Y shares edges with 3 La and 9 Y, and corners with 3 La and 3 Y (Y–Te–Y 180°).", "The YTe in the mixture lies 35 meV per atom below a measured form, which is in space group Fm-3m (COD 9008769).", "The relaxed crystal is itself among the listed phases, one from OQMD.", "No lower state came from starting with parallel or opposed spins."], "on_the_method": {"known_error": "On compounds with a large volume per atom in our tests, it missed measured formation enthalpies by 0.06 eV per atom and volumes by 1.7% on average. Its competing phases and elements may have used any of our builds. Put on one zero, their energies agreed within 0.13 meV per atom in nine of ten, but about one magnetic run in fifty ended in another state."}}, "run_times": {"relaxation_and_ground_state": ["The learned potential PET-MAD, first guess at the structure, which DFT may not use (6 atoms): 21 s on 4 vCPUs (AMD EPYC).", "r²SCAN+rVV10 single point, 7 runs (6 atoms): from 6 s (243 k-points, light settings) to 13 s (576 k-points) on 4 vCPUs (AMD EPYC), summing to 67 s.", "r²SCAN+rVV10 single point, 3 runs (12 atoms, 128 k-points, spin-polarised, light settings): 8 to 16 s each on 16 vCPUs (AMD EPYC), summing to 39 s.", "r²SCAN+rVV10 relaxation, 2 runs (6 atoms): 10 s (576 k-points, 5 steps) and 11 s (243 k-points, 6 steps) on 16 vCPUs (AMD EPYC).", "r²SCAN+rVV10 single point with band energies (6 atoms, 243 k-points, bands at 139 k-points): 5 s on 16 vCPUs (AMD EPYC).", "r²SCAN+rVV10 single point with density of states (6 atoms, 144 k-points, 1,152-point k-mesh for the density of states): 8 s on 16 vCPUs (AMD EPYC).", "r²SCAN+rVV10+SOC single point with density of states (6 atoms, 144 k-points, 1,152-point k-mesh for the density of states): 19 s on 16 vCPUs (AMD EPYC).", "Together these used 30 vCPU-minutes."]}}